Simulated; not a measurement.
{"formula": "Na2Te", "space_group": "Fm-3m", "property": "phonon spectrum", "method": {"name": "harmonic phonons by finite displacements in r²SCAN+rVV10", "program": "The DFT code for the forces and phonopy 4.13 for the interpolation, with our own scripts for the force constants and sums", "known_error": "In our tests of r²SCAN on insulators without moments, the highest optical frequency at Γ, without any longitudinal shift, was typically 1.3% from the measured one (91 crystals) and the entropy at 298 K 1.2% (62), with nine in ten within about 6 and 4%, but one soft polar mode was 30% too low."}, "notes": ["The force constants are from frozen waves at 8 distinct wavevectors, on a superlattice that is at least 20 Å across.", "The LO–TO splitting is from Born charges and ε∞ found by perturbation theory with r²SCAN.", "The optical frequencies at Γ are without the shift of the longitudinal modes.", "The sums over the modes are given whether or not the crystal survives to each temperature, and leave out anharmonicity and thermal expansion.", "An instability between the calculated wavevectors could be missed, as could a weak one to a uniform strain.", "The Debye temperature is that of a Debye spectrum with the same mean frequency, and can lie far from the usual one, which rests on the sound waves.", "The dispersion's lines are in the reciprocal axes of the conventional cell, and run from Γ up to the wave that doubles the primitive cell. A point with * is interpolated, which is least sure for the lowest branches, and can make a real mode imaginary. At ζ = 0 the longitudinal modes have their shift for that direction.", "The values leave out spin–orbit coupling.", "The remaining notes are on the crystal's structure and ground state.", "The gap in r²SCAN+rVV10 is typically 20 to 30% too narrow, by our tests.", "With spin–orbit coupling a gap in r²SCAN+rVV10 is usually too narrow, so it needn't be nearer the real one than the gap without."], "caution": "The crystal's structure or ground state is in some doubt; see the notes after the results.", "values": {"has_imaginary_modes": false, "highest_frequency_cm-1": 207, "optical_frequencies_at_gamma_cm-1": [145, 145, 145, 162, 162, 162], "highest_longitudinal_frequency_at_gamma_cm-1": 190, "frequencies_at_zone_boundary_cm-1": {"L": [48, 48, 96, 146, 146, 148, 155, 155, 176], "X": [69, 69, 96, 113, 117, 117, 171, 171, 207]}, "dispersion_cm-1": {"(ζ, 0, 0)": {"ζ = 0": [0, 0, 0, 145, 145, 162, 162, 162, 190], "ζ = 1/4*": [24, 24, 39, 140, 140, 156, 165, 165, 191], "ζ = 1/2": [45, 45, 70, 133, 133, 140, 167, 167, 197], "ζ = 3/4*": [62, 62, 90, 121, 124, 124, 169, 169, 204], "ζ = 1": [69, 69, 96, 113, 117, 117, 171, 171, 207]}, "(ζ, ζ, 0)": {"ζ = 0": [0, 0, 0, 145, 145, 162, 162, 162, 190], "ζ = 1/4*": [30, 33, 54, 136, 150, 155, 161, 162, 187], "ζ = 1/2": [53, 62, 85, 126, 140, 148, 159, 160, 188], "ζ = 3/4*": [65, 82, 84, 116, 125, 130, 167, 168, 196], "ζ = 1": [69, 69, 96, 113, 117, 117, 171, 171, 207]}, "(ζ, ζ, ζ)": {"ζ = 0": [0, 0, 0, 145, 145, 162, 162, 162, 190], "ζ = 1/8*": [19, 19, 36, 145, 145, 160, 161, 161, 188], "ζ = 1/4": [35, 35, 66, 146, 146, 152, 158, 158, 186], "ζ = 3/8*": [45, 45, 88, 146, 146, 147, 155, 155, 181], "ζ = 1/2": [48, 48, 96, 146, 146, 148, 155, 155, 176]}}, "density_of_states": {"bin_width_cm-1": 20, "percent_of_modes": [0, 2, 10, 12, 9, 4, 19, 17, 16, 10, 1]}, "mean_frequency_cm-1": 124, "mean_frequency_by_element_cm-1": {"Na": 146, "Te": 79}, "debye_temperature_of_the_mean_frequency_K": 238, "widest_gap_cm-1": 17, "branch_groups": [{"branches": 3, "range_cm-1": [0, 96], "kinetic_energy_percent": {"Te": 85, "Na": 15}}, {"branches": 6, "range_cm-1": [113, 207], "kinetic_energy_percent": {"Na": 93}}], "zero_point_energy_meV_per_atom": 23.1, "vibrational_free_energy_meV_per_atom": {"50 K": 22, "100 K": 16, "200 K": -9, "298 K": -45, "600 K": -202, "1000 K": -469}, "vibrational_entropy_J_per_K_mol_atoms": {"50 K": 5.9, "100 K": 16.2, "200 K": 31.0, "298 K": 40.5, "600 K": 57.6, "1000 K": 70.3}, "isochoric_heat_capacity_J_per_K_mol_atoms": {"50 K": 10.4, "100 K": 18.9, "200 K": 23.2, "298 K": 24.1, "600 K": 24.7, "1000 K": 24.9}, "isochoric_specific_heat_at_298_K_J_per_g_K": 0.417, "mean_on_site_force_constant_N_per_m": {"Na": 31, "Te": 57}, "rms_displacement_along_one_axis_at_298_K_Å": {"Na": 0.154, "Te": 0.127}, "rms_displacement_along_one_axis_at_0_K_Å": {"Na": 0.075, "Te": 0.045}}, "measured": ["Measured: heat capacity 77.3 J/(mol K) (C1 type, 298.15 K).", "Measured: heat capacity 77.3 J/(mol K), or 25.8 J/(K·mol of atoms) (C1 type, 298.15 K)."], "structure": {"cell": {"a": 7.24}, "sites": [["Na", "8c", 0.25, 0.25, 0.25], ["Te", "4a", 0, 0, 0]], "relaxed_in": "r²SCAN+rVV10", "starting_structure": "a measured one from the Crystallography Open Database"}, "ground_state": {"method": "r²SCAN+rVV10", "program": "dft", "energy_above_hull_meV_per_atom": 0, "magnetic_order": "none"}, "notes_on_the_results": {"notes": ["The zone's boundary is listed only where a wave doubles the cell. The softest mode there has 83% of its kinetic energy on Te and 17% on Na, and moves the atoms mostly across the wavevector. Te moves furthest.", "The remaining notes are on the crystal's structure and ground state.", "Learned potentials relaxed some other structures of this formula and put them higher, and DFT didn't calculate them, so one may still be lower."]}, "run_times": {"this_property": ["r²SCAN+rVV10 single point, 6 runs: from 7 s (3 atoms, 256 k-points) to 20 s (6 atoms, 128 k-points) on 4 vCPUs (AMD EPYC), summing to 87 s.", "r²SCAN+rVV10 single point, 9 runs (12 atoms, 64 k-points): 7 to 12 s each on 16 vCPUs (AMD EPYC), summing to 91 s.", "r²SCAN DFPT permittivity and Born charges with their ground state (3 atoms, 6×6×6 k-mesh, further k-points of its own for the field's response): 15 s on 4 vCPUs (AMD EPYC).", "phonopy, phonon spectrum and thermal properties from given force constants (3 atoms): 2 s on 4 vCPUs (AMD EPYC).", "phonopy, phonon density of states from given force constants (3 atoms): 2 s on 4 vCPUs (AMD EPYC).", "phonopy, phonon dispersion from given force constants (3 atoms): 2 s on 4 vCPUs (AMD EPYC).", "Together these used 31 vCPU-minutes."]}}